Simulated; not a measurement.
{"formula": "HfNbSi", "space_group": "I4/mmm", "property": "orbital make-up of the electronic states", "method": {"name": "r²SCAN, with Löwdin's projections of the states", "program": "our DFT code", "known_error": "In our tests on 61 crystals, our DFT code and VASP agreed within 0.05 eV on a centre and 1 point on a share nine times in ten, but another choice of orbitals often changes a share by 10 to 60% of itself, and typically moves a centre by 0.1 eV, or by 0.3 for an early metal's d and 0.7 for a metal's p."}, "notes": ["Our DFT code projects the states on free atoms' orbitals, made orthogonal by Löwdin's method, and our own script averages over energy, so counts and shares are approximate.", "A shell's centre is the mean energy of the middle 80% of its filled states, over all its element's atoms, and its marks are the means around their 10% and 90% points. Its count includes its share of the bonds, so a formally empty shell has one too.", "Energies are from the Fermi level, and states are counted down to −17 eV. A shell may have gaps between its marks, so its centre is a mean and needn't be a level. Weight in a distant band can pull a mark far out, and the centre too.", "Densities of states are of both spins, and are converged to about 5%, except beside narrow peaks and in dips. Those at the Fermi level are averaged over about 0.1 eV, so beside a steep edge they take in its tail.", "The rest of the states lies in shells that aren't named, such as most elements' outer s, or in no orbital, as between the atoms. Most metals' empty p shells aren't projected on, so their neighbours' counts and shares take in part of that weight.", "These states are calculated without spin–orbit coupling, which would split Hf 5d."], "caution": "The crystal's structure or ground state is in some doubt; see the notes after the results.", "structure": {"cell": {"a": 3.81, "c": 14.642}, "sites": [["Hf", "4e", 0, 0, 0.1781], ["Nb", "4c", 0, 0.5, 0], ["Si", "4e", 0, 0, 0.3651]], "relaxed_in": "r²SCAN", "starting_structure": "a calculated one from the Alexandria database"}, "values": {"filled_shells": {"Hf 5d": {"electrons_per_atom": 3.1, "centre_eV": -2.06, "lower_mark_eV": -6.0, "upper_mark_eV": -0.5}, "Nb 4d": {"electrons_per_atom": 4.3, "centre_eV": -2.22, "lower_mark_eV": -5.1, "upper_mark_eV": -0.5}, "Si 3p": {"electrons_per_atom": 3.0, "centre_eV": -3.09, "lower_mark_eV": -5.0, "upper_mark_eV": -1.4}}, "states_at_the_fermi_level_per_eV_per_atom": 0.45, "mean_states_per_eV_per_atom_in_ranges_from_the_fermi_level": {"−1.5 to 0 eV": 0.73, "−0.3 to 0 eV": 0.56, "0 to 0.3 eV": 0.33, "0 to 1.5 eV": 0.42}, "shares_at_the_fermi_level_percent": {"Nb 4d": 43, "Hf 5d": 34, "Si 3p": 10, "the rest": 13}, "states_at_the_fermi_level_per_eV_per_atom_of_its_element": {"Hf 5d": 0.46, "Nb 4d": 0.59, "Si 3p": 0.14}}, "ground_state": {"method": "r²SCAN", "program": "our DFT code", "energy_above_hull_meV_per_atom": 30, "magnetic_order": "none"}, "notes_on_the_results": {"notes": ["Within 1.5 eV of the Fermi level the density of states, per eV and atom and averaged over about 0.1 eV, is highest (0.87) at −1.35 eV. Within 1.5 eV of the Fermi level it is lowest (0.24) at +0.30 eV.", "The remaining notes are on the crystal's structure and ground state.", "The crystal lies 30 meV per atom above another structure of this formula, one from OQMD in space group Pnma."]}, "run_times": {"this_property": ["Our DFT code, r²SCAN single point with density of states (6 atoms, 10×10×10 k-mesh, 18×18×18 k-mesh for the density of states): 32 s on 16 vCPUs (Intel Xeon)."]}}